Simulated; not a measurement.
{"formula": "C8H32N4O16P4", "space_group": "P-1", "property": "orbital make-up of the electronic states", "method": {"name": "r²SCAN+rVV10, with Löwdin's projections of the states", "program": "our DFT code", "known_error": "In our tests on 61 crystals, our DFT code and VASP agreed within 0.05 eV on a centre and 1 point on a share nine times in ten, but another choice of orbitals often changes a share by 10 to 60% of itself, and typically moves a centre by 0.1 eV, or by 0.3 for an early metal's d and 0.7 for a metal's p."}, "notes": ["Our DFT code projects the states on free atoms' orbitals, made orthogonal by Löwdin's method, and our own script averages over energy, so counts and shares are approximate.", "A shell's centre is the mean energy of the middle 80% of its filled states, over all its element's atoms, and its marks are the means around their 10% and 90% points. Its count includes its share of the bonds, so a formally empty shell has one too.", "What a shell has below the lowest energy that is counted, as in the 2s bands of N, O and F, is left out, so its count can be short.", "Energies are from the valence-band top, and states are counted down to −12 eV. A shell may have gaps between its marks, so its centre is a mean and needn't be a level. Weight in a distant band can pull a mark far out, and the centre too.", "The shares of the highest filled and the lowest empty state are means over any states that are degenerate with them. Those within 0.3 eV can differ, since a flatter band nearby can outweigh that state.", "The remaining notes are on the crystal's structure and ground state.", "In a crystal of molecules, the gap in r²SCAN+rVV10 was typically 35 to 45% narrower than by G₀W₀ in our tests."], "caution": "Some of these results are doubtful; see the notes after them.", "structure": {"cell": {"a": 7.387, "b": 7.836, "c": 10.155, "alpha": 81.69, "beta": 86.05, "gamma": 68.57}, "sites": [["C", "2i", 0.0432, 0.4285, 0.1381], ["C", "2i", 0.1428, 0.8149, 0.5119], ["C", "2i", 0.1688, 0.5166, 0.0518], ["C", "2i", 0.1964, 0.981, 0.5219], ["H", "2i", -0.0107, 0.0856, 0.6706], ["H", "2i", -0.1062, 0.2439, 0.3905], ["H", "2i", 0.0559, 0.2396, 0.0083], ["H", "2i", 0.0719, 0.469, 0.8114], ["H", "2i", 0.1325, 0.3201, 0.211], ["H", "2i", 0.2639, 0.7097, 0.469], ["H", "2i", 0.137, 0.7173, 0.8871], ["H", "2i", 0.0776, 0.2412, 0.5781], ["H", "2i", 0.2292, 0.586, 0.1122], ["H", "2i", 0.3176, 0.9424, 0.5887], ["H", "2i", 0.2874, 0.4142, 1.0036], ["H", "2i", 0.235, 1.0386, 0.4245], ["H", "2i", 0.2742, 0.3872, 0.485], ["H", "2i", 0.3147, 0.3273, 0.6354], ["H", "2i", 0.424, 0.5345, 0.3147], ["H", "2i", 0.4962, 0.3327, 0.2857], ["P", "2i", 0.358, 0.8968, 0.1785], ["P", "2i", 0.3457, 0.9373, 0.8854], ["O", "2i", 0.1453, 0.9866, 0.2005], ["O", "2i", 0.2055, 0.1284, 0.8889], ["O", "2i", 0.2088, 0.373, 0.5713], ["O", "2i", 0.3052, 0.8052, 0.8102], ["O", "2i", 0.3958, 0.4204, 0.3355], ["O", "2i", 0.4033, 0.8299, 0.0332], ["O", "2i", 0.4727, 0.7357, 0.2733], ["O", "2i", 0.4452, 0.0596, 0.1701], ["N", "2i", 0.05, 0.656, 0.9457], ["N", "2i", 0.0293, 0.1302, 0.5748]], "relaxed_in": "r²SCAN+rVV10", "starting_structure": "a measured one from the Crystallography Open Database"}, "values": {"filled_shells": {"C 2p": {"electrons_per_atom": 2.9, "centre_eV": -4.41, "lower_mark_eV": -8.1, "upper_mark_eV": -2.3}, "H 1s": {"electrons_per_atom": 0.5, "centre_eV": -5.1, "lower_mark_eV": -8.9, "upper_mark_eV": -2.4}, "P 3p": {"electrons_per_atom": 1.2, "centre_eV": -5.21, "lower_mark_eV": -9.6, "upper_mark_eV": -1.4}, "O 2p": {"electrons_per_atom": 5.0, "centre_eV": -2.47, "lower_mark_eV": -6.7, "upper_mark_eV": -0.3}, "N 2p": {"electrons_per_atom": 3.7, "centre_eV": -6.12, "lower_mark_eV": -9.6, "upper_mark_eV": -2.1}}, "shares_within_0.3_eV_of_the_valence_band_top_percent": {"O 2p": 95, "N 2p": 1, "C 2p": 1, "P 3p": 1, "H 1s": 1, "the rest": 2}, "shares_within_0.3_eV_of_the_conduction_band_bottom_percent": {"H 1s": 43, "C 2p": 5, "O 2p": 3, "the rest": 48}, "shares_of_the_highest_filled_state_percent": {"O 2p": 93, "N 2p": 3, "C 2p": 1, "H 1s": 1, "P 3p": 1, "the rest": 1}, "shares_of_the_lowest_empty_state_percent": {"H 1s": 44, "C 2p": 5, "O 2p": 2, "the rest": 48}}, "ground_state": {"method": "r²SCAN+rVV10", "program": "our DFT code", "energy_above_hull_meV_per_atom": 93, "magnetic_order": "none"}, "notes_on_the_results": {"notes": ["The rest of the states lies in shells that aren't named, such as most elements' outer s, or in no orbital, as between the atoms. At the conduction-band bottom it is so large that the named shells are a poor description.", "The remaining notes are on the crystal's structure and ground state.", "The crystal's relaxation moved far from the starting structure.", "Its volume ends 7% smaller than in the measured structure from which it began. The calculation leaves out thermal and zero-point expansion."]}, "run_times": {"this_property": ["Our DFT code, r²SCAN+rVV10 single point with density of states (64 atoms, 48 k-points, 384-point k-mesh for the density of states): 99 s on 16 vCPUs (AMD EPYC)."]}}